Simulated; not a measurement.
{"formula": "CuAl3P2Se2", "space_group": "P-4m2", "property": "lattice thermal conductivity", "of": {"temperature_K": 300}, "method": {"name": "the phonons' Boltzmann equation with three-phonon, four-phonon and isotope scattering, and wave-like tunnelling between branches, on forces from r²SCAN", "program": "The DFT code, phono3py 4.13 and FourPhonon 1.3, with our own scripts for the force constants", "known_error": "In our test of r²SCAN near 300 K on 44 crystals that are bonded in three dimensions, it lay typically 13% above single crystals' measured values and 50% above polycrystals', and one in ten was off by a factor of 2."}, "notes": ["The crystal is taken as perfectly ordered, and any mixing of its elements on one kind of site, as in a solid solution, would usually lower the conductivity, and greatly if their masses differ widely.", "The conductivity is a mean over directions, for the perfect lattice as it is at 0 K, whether or not that survives to this temperature.", "The force constants were fitted to the forces in 140 randomly displaced supercells, with Born charges found by perturbation theory with r²SCAN.", "The strongest bonds set the cubic forces' share, which says little of a loosely held atom.", "The carriers' medians are weighted by the heat that each mode carries, and that of the free path needn't be the product of the other two. These medians follow whichever modes still carry the heat, so more scattering can raise them.", "The carriers' speed along a direction is only its part that way, and the figures that name no direction are of the mean.", "Branches are counted from the lowest at each wavevector.", "The phonons' mesh has 1,445 wavevectors, and a listed mode's share of the heat is that of all its equivalent wavevectors together. The modes nearest Γ also stand for the longer waves that the mesh misses, so their shares, and those of the lowest frequencies, depend on the mesh.", "Tunnelling between branches is in the conductivity, and is left out of the shares of the heat and of the medians.", "The grains' walls are taken to scatter every phonon. The values by axis within one grain have the bulk crystal's tunnelling.", "Wavevectors q are in the reciprocal axes of the conventional cell.", "The remaining notes are on the crystal's structure and ground state.", "r²SCAN puts Cu's and Ag's filled d levels too high, so such a compound's gap is typically 0.6 to 1.1 eV too narrow, and can close."], "values": {"conductivity_W_per_m_K": 9.3, "conductivity_by_axis_W_per_m_K": {"a": 12, "b": 12, "c": 4.8}, "isotopically_pure_conductivity_W_per_m_K": 9.5, "conductivity_in_100_nm_grains_W_per_m_K": 4.9, "conductivity_by_axis_within_one_100_nm_grain_W_per_m_K": {"a": 6.6, "b": 6.6, "c": 1.5}, "frequency_below_which_heat_is_carried_in_100_nm_grains_cm-1": {"50%": 107, "90%": 308}, "percent_of_heat_by_the_lowest_three_branches_in_100_nm_grains": 32, "lattice_thermal_diffusivity_mm2_per_s": 5.4, "isochoric_heat_capacity_MJ_per_m3_K": 1.71, "heat_carriers": {"median_free_path_nm": 55, "median_speed_km_per_s": 2.6, "median_lifetime_ps": 22, "percent_of_heat_capacity_that_carries_half_the_heat": 0.7}, "heat_carriers_along_the_best_direction": {"median_speed_km_per_s": 2.3, "median_lifetime_ps": 15, "percent_of_heat_capacity_that_carries_half_the_heat": 0.93}, "heat_carriers_along_the_worst_direction": {"median_speed_km_per_s": 2.8, "median_lifetime_ps": 140, "percent_of_heat_capacity_that_carries_half_the_heat": 0.07}, "frequency_below_which_heat_is_carried_cm-1": {"50%": 51, "90%": 218}, "percent_of_heat_by_frequency_cm-1": {"0 to 50": 49, "50 to 100": 20, "100 to 150": 16, "150 to 200": 5, "200 to 250": 4, "250 to 300": 1, "300 to 350": 1, "over 350": 5}, "percent_of_heat_by_branch": {"1": 25, "2": 24, "3": 11, "4": 10, "5": 6, "6": 6, "7 to 24": 19}, "modes_that_carry_the_most_heat": [{"branch": 1, "at": "q = (1/17, 0, 0)", "equivalent_wavevectors": 4, "frequency_cm-1": 13, "speed_km_per_s": 2.6, "lifetime_ps": 860, "percent_of_heat": 7.2}, {"branch": 2, "at": "q = (1/17, 0, 0)", "equivalent_wavevectors": 4, "frequency_cm-1": 19, "speed_km_per_s": 3.8, "lifetime_ps": 310, "percent_of_heat": 5.5}, {"branch": 2, "at": "q = (1/17, 0, 1/5)", "equivalent_wavevectors": 8, "frequency_cm-1": 25, "speed_km_per_s": 3.0, "lifetime_ps": 150, "percent_of_heat": 3.3}, {"branch": 1, "at": "q = (1/17, 0, 1/5)", "equivalent_wavevectors": 8, "frequency_cm-1": 23, "speed_km_per_s": 2.9, "lifetime_ps": 160, "percent_of_heat": 3.1}, {"branch": 1, "at": "q = (1/17, 1/17, 0)", "equivalent_wavevectors": 4, "frequency_cm-1": 24, "speed_km_per_s": 3.5, "lifetime_ps": 220, "percent_of_heat": 3.0}, {"branch": 3, "at": "q = (1/17, 0, 0)", "equivalent_wavevectors": 4, "frequency_cm-1": 31, "speed_km_per_s": 5.6, "lifetime_ps": 72, "percent_of_heat": 2.8}, {"branch": 1, "at": "q = (1/17, 1/17, 1/5)", "equivalent_wavevectors": 8, "frequency_cm-1": 24, "speed_km_per_s": 2.5, "lifetime_ps": 170, "percent_of_heat": 2.2}, {"branch": 1, "at": "q = (2/17, 1/17, 1/5)", "equivalent_wavevectors": 16, "frequency_cm-1": 36, "speed_km_per_s": 2.9, "lifetime_ps": 64, "percent_of_heat": 1.9}], "heat_capacity_weighted_anharmonic_linewidth_percent_of_frequency": 1.1, "cubic_forces_at_classical_thermal_displacements_percent_of_harmonic": 18, "four_phonon_percent_of_heat_carrying_phonons_scattering": 13, "tunnelling_percent_of_conductivity": 1}, "structure": {"cell": {"a": 3.891, "c": 11.126}, "sites": [["Cu", "1a", 0, 0, 0], ["Al", "1d", 0, 0, 0.5], ["Al", "2f", 0.5, 0.5, 0.2558], ["P", "2g", 0, 0.5, 0.3773], ["Se", "2g", 0, 0.5, 0.8731]], "relaxed_in": "r²SCAN", "starting_structure": "a calculated one, made by putting other elements into a structure from the Materials Project or the Crystallography Open Database and relaxing it with the learned potential PET-OMat"}, "ground_state": {"method": "r²SCAN", "program": "dft", "energy_above_hull_meV_per_atom": 6, "magnetic_order": "none"}, "notes_on_the_results": {"notes": ["The conductivity would be 17% higher without four-phonon scattering, and 2% lower in the relaxation-time approximation.", "Our own correction for the longest sound waves, which phono3py's mesh samples poorly, gives 13% of the conductivity.", "By the fitted force constants, the lowest optical mode at Γ is 65 cm⁻¹, moving the atoms mostly perpendicular to c, with 41% of its kinetic energy on Se, 38% on Cu and 13% on Al; and the lowest mode of the waves that double the cell, at Z, is 45 cm⁻¹, moving the atoms mostly perpendicular to c, with 47% of its kinetic energy on Cu and 42% on Se.", "A separate calculation of its harmonic spectrum, by frozen waves, found no imaginary mode at its own wavevectors."]}, "run_times": {"this_property": ["Drawing of randomly displaced supercells: 1 s on 4 vCPUs (AMD EPYC).", "r²SCAN single point, 98 runs: from 13 s (24 atoms, 12 k-points) to 37 s (40 atoms, 2×2×2 k-mesh) on 4 vCPUs (AMD EPYC), summing to 39 min.", "r²SCAN single point, 46 runs: from 8 s (40 atoms, 10 k-points) to 18 s (40 atoms, 18 k-points) on 16 vCPUs (AMD EPYC), summing to 9.0 min.", "r²SCAN DFPT permittivity and Born charges with their ground state (8 atoms, 128 k-points, further k-points of its own for the field's response): 25 s on 16 vCPUs (AMD EPYC).", "phono3py and FourPhonon, phonon Boltzmann transport with three-phonon scattering and randomly sampled four-phonon processes, after a fit of force constants to given forces (8 atoms, 1,445 three-phonon q-points): 3.3 min on 16 vCPUs (AMD EPYC).", "Together these used 6.0 vCPU-hours."]}}